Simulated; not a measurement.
{"series": "A surface atom desorbs with its end groups (the surface: Ge(111), with one H on each top Ge atom; the site: 1; the atom's end groups: X₂; the atom's bonds to the solid: 2; the earlier steps: 1 × HX; what leaves with it: X₂)", "what_changes": "the halogen X", "about": "These values are gathered from the members' own records, and the series may have further members that aren't given here. A pair of members is compared in the methods that have both. The methods disagree on it if two put it in opposite orders, each by more than any stated margin, and it's otherwise too close to tell if one is within that margin. Signs are counted likewise. A percentage is null where the mean size is within the margin. Agreement between methods doesn't show that they're right.", "quantities": [{"quantity": "the largest rise on the whole way from the reactants to the products, any desorption included, in eV", "methods_and_checks": ["Plane-wave PAW DFT on slabs in VASP 6.6.1, with no zero-point terms. A learned potential proposed the structures, r²SCAN+rVV10 converged them, and any other method is a single point on those. Against seven measured activation energies of eliminations from silanes, halodisilanes and germanes in the gas, r²SCAN+rVV10 with zero-point terms was off by 0.18 eV on average (8%), and missed our mark on the changes between like reactions (0.28 eV off, or about 100% of their mean size). On those molecules ωB97M-V (7%) and CCSD(T) (5%) met our marks. Taking SiF₂, SiCl₂, GeCl₂ or GeBr₂ out of a whole dimer on a perfect (100) terrace needed about twice the energy that their measured desorption temperatures imply (2.1 eV or 93% more, for an assumed prefactor of 10¹⁴ per second), which missed our mark, so a real face probably loses them by another route. These checks, and any counts of repeated searches, are from calculations in our DFT code, another code. The quickest 26 of 28 steps that were searched afresh in both codes had the same sort of outcome, though in one a search found only a part of the path. Their r²SCAN+rVV10 barriers and other energies differed by a mean 0.018 eV (under 2%), and by at most 0.05 eV but for two reaction energies (0.13 and 0.28 eV), whose searches probably found different products. The other 2 weren't compared. RPBE has no dispersion term, so can put a state that dispersion binds, as it does a large adsorbed molecule, far too high. The methods' agreement is therefore also counted without it."], "members": [{"member": "F", "note": "Its own record lists a doubt.", "r²SCAN+rVV10": 2.2, "HSE06-D3(BJ)": 2.29, "rev-vdW-DF2": 1.44, "RPBE": 0.77}, {"member": "Br", "note": "Its own record lists a doubt.", "r²SCAN+rVV10": 2.15, "HSE06-D3(BJ)": 2.5, "rev-vdW-DF2": 1.55, "RPBE": 0.88}], "agreement": {"margin": 0.03, "all methods but RPBE": {"on_each_member's_sign": {"agree": 2, "disagree": 0}, "on_each_pair's_order": {"agree": 0, "disagree": 1}}, "all methods": {"on_each_member's_sign": {"agree": 2, "disagree": 0}, "on_each_pair's_order": {"agree": 0, "disagree": 1}}, "HSE06-D3(BJ) against r²SCAN+rVV10": {"on_each_member's_sign": {"agree": 2, "disagree": 0}, "on_each_pair's_order": {"agree": 0, "disagree": 1}, "mean_difference": 0.22, "mean_absolute_difference_as_percent_of_the_mean_size": 10.1, "mean_absolute_difference_in_changes_between_members_as_percent_of_their_mean_size": 520.0}, "rev-vdW-DF2 against r²SCAN+rVV10": {"on_each_member's_sign": {"agree": 2, "disagree": 0}, "on_each_pair's_order": {"agree": 0, "disagree": 1}, "mean_difference": -0.68, "mean_absolute_difference_as_percent_of_the_mean_size": 31.3, "mean_absolute_difference_in_changes_between_members_as_percent_of_their_mean_size": 320.0}, "RPBE against r²SCAN+rVV10": {"on_each_member's_sign": {"agree": 2, "disagree": 0}, "on_each_pair's_order": {"agree": 0, "disagree": 1}, "mean_difference": -1.35, "mean_absolute_difference_as_percent_of_the_mean_size": 62.1, "mean_absolute_difference_in_changes_between_members_as_percent_of_their_mean_size": 320.0}}}, {"quantity": "the reaction energy, in eV", "methods_and_checks": ["Plane-wave PAW DFT on slabs in VASP 6.6.1, with no zero-point terms. A learned potential proposed the structures, r²SCAN+rVV10 converged them, and any other method is a single point on those. Against seven measured activation energies of eliminations from silanes, halodisilanes and germanes in the gas, r²SCAN+rVV10 with zero-point terms was off by 0.18 eV on average (8%), and missed our mark on the changes between like reactions (0.28 eV off, or about 100% of their mean size). On those molecules ωB97M-V (7%) and CCSD(T) (5%) met our marks. Taking SiF₂, SiCl₂, GeCl₂ or GeBr₂ out of a whole dimer on a perfect (100) terrace needed about twice the energy that their measured desorption temperatures imply (2.1 eV or 93% more, for an assumed prefactor of 10¹⁴ per second), which missed our mark, so a real face probably loses them by another route. These checks, and any counts of repeated searches, are from calculations in our DFT code, another code. The quickest 26 of 28 steps that were searched afresh in both codes had the same sort of outcome, though in one a search found only a part of the path. Their r²SCAN+rVV10 barriers and other energies differed by a mean 0.018 eV (under 2%), and by at most 0.05 eV but for two reaction energies (0.13 and 0.28 eV), whose searches probably found different products. The other 2 weren't compared. RPBE has no dispersion term, so can put a state that dispersion binds, as it does a large adsorbed molecule, far too high. The methods' agreement is therefore also counted without it."], "members": [{"member": "F", "note": "Its own record lists a doubt.", "r²SCAN+rVV10": 2.2, "HSE06-D3(BJ)": 2.29, "rev-vdW-DF2": 1.44, "RPBE": 0.72}, {"member": "Br", "note": "Its own record lists a doubt.", "r²SCAN+rVV10": 2.15, "HSE06-D3(BJ)": 2.5, "rev-vdW-DF2": 1.55, "RPBE": 0.41}], "agreement": {"margin": 0.03, "all methods but RPBE": {"on_each_member's_sign": {"agree": 2, "disagree": 0}, "on_each_pair's_order": {"agree": 0, "disagree": 1}}, "all methods": {"on_each_member's_sign": {"agree": 2, "disagree": 0}, "on_each_pair's_order": {"agree": 0, "disagree": 1}}, "HSE06-D3(BJ) against r²SCAN+rVV10": {"on_each_member's_sign": {"agree": 2, "disagree": 0}, "on_each_pair's_order": {"agree": 0, "disagree": 1}, "mean_difference": 0.22, "mean_absolute_difference_as_percent_of_the_mean_size": 10.1, "mean_absolute_difference_in_changes_between_members_as_percent_of_their_mean_size": 520.0}, "rev-vdW-DF2 against r²SCAN+rVV10": {"on_each_member's_sign": {"agree": 2, "disagree": 0}, "on_each_pair's_order": {"agree": 0, "disagree": 1}, "mean_difference": -0.68, "mean_absolute_difference_as_percent_of_the_mean_size": 31.3, "mean_absolute_difference_in_changes_between_members_as_percent_of_their_mean_size": 320.0}, "RPBE against r²SCAN+rVV10": {"on_each_member's_sign": {"agree": 2, "disagree": 0}, "on_each_pair's_order": {"agree": 1, "disagree": 0}, "mean_difference": -1.61, "mean_absolute_difference_as_percent_of_the_mean_size": 74.0, "mean_absolute_difference_in_changes_between_members_as_percent_of_their_mean_size": 520.0}}}]}